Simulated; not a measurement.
{"formula": "SrNiC2", "space_group": "Amm2", "property": "lattice thermal conductivity", "of": {"temperature_K": 600}, "method": {"name": "the phonons' Boltzmann equation with three-phonon, four-phonon and isotope scattering, and wave-like tunnelling between branches, on forces from r²SCAN", "program": "The DFT code, phono3py 4.13 and FourPhonon 1.3, with our own scripts for the force constants", "known_error": "In our test of r²SCAN near 300 K on 44 crystals that are bonded in three dimensions, it lay typically 13% above single crystals' measured values and 50% above polycrystals', and one in ten was off by a factor of 2."}, "notes": ["The crystal is taken as perfectly ordered, and any mixing of its elements on one kind of site, as in a solid solution, would usually lower the conductivity, and greatly if their masses differ widely.", "The conductivity is a mean over directions, for the perfect lattice as it is at 0 K, whether or not that survives to this temperature.", "The force constants were fitted to the forces in 192 randomly displaced supercells, without the long-range forces of Born charges, for which the crystal's gap in r²SCAN is too narrow.", "The strongest bonds set the cubic forces' share, which says little of a loosely held atom.", "The carriers' medians are weighted by the heat that each mode carries, and that of the free path needn't be the product of the other two. These medians follow whichever modes still carry the heat, so more scattering can raise them.", "Branches are counted from the lowest at each wavevector.", "The phonons' mesh has 3,510 wavevectors, and a listed mode's share of the heat is that of all its equivalent wavevectors together. The modes nearest Γ also stand for the longer waves that the mesh misses, so their shares, and those of the lowest frequencies, depend on the mesh.", "Tunnelling between branches is in the conductivity, and is left out of the shares of the heat and of the medians.", "The grains' walls are taken to scatter every phonon. The values by axis within one grain include tunnelling.", "Wavevectors q are in the reciprocal axes of the conventional cell.", "The remaining notes are on the crystal's structure and ground state.", "In an intermetallic compound, boride, carbide or silicide of a transition metal, the gap in r²SCAN can be too wide as well as too narrow."], "values": {"conductivity_W_per_m_K": 7.1, "conductivity_by_axis_W_per_m_K": {"a": 5.3, "b": 7.6, "c": 8.3}, "isotopically_pure_conductivity_W_per_m_K": 7.2, "conductivity_in_100_nm_grains_W_per_m_K": 5.2, "conductivity_by_axis_within_one_100_nm_grain_W_per_m_K": {"a": 3.6, "b": 5.8, "c": 6.2}, "frequency_below_which_heat_is_carried_in_100_nm_grains_cm-1": {"50%": 106, "90%": 239}, "percent_of_heat_by_the_lowest_three_branches_in_100_nm_grains": 73, "lattice_thermal_diffusivity_mm2_per_s": 2.7, "isochoric_heat_capacity_MJ_per_m3_K": 2.67, "heat_carriers": {"median_free_path_nm": 20, "median_speed_km_per_s": 3.2, "median_lifetime_ps": 6.4, "percent_of_heat_capacity_that_carries_half_the_heat": 2.0}, "frequency_below_which_heat_is_carried_cm-1": {"50%": 91, "90%": 203}, "percent_of_heat_by_frequency_cm-1": {"0 to 50": 23, "50 to 100": 34, "100 to 150": 22, "150 to 200": 10, "200 to 250": 3, "250 to 300": 0, "300 to 350": 2, "350 to 400": 3, "over 400": 3}, "percent_of_heat_by_branch": {"1": 23, "2": 23, "3": 33, "4": 3, "5": 6, "6": 3, "7 to 12": 7}, "modes_that_carry_the_most_heat": [{"branch": 3, "at": "q = (0, 0, 1/9)", "equivalent_wavevectors": 2, "frequency_cm-1": 40, "speed_km_per_s": 6.5, "lifetime_ps": 52, "percent_of_heat": 2.7}, {"branch": 3, "at": "q = (0, 1/13, 0)", "equivalent_wavevectors": 2, "frequency_cm-1": 41, "speed_km_per_s": 7.0, "lifetime_ps": 49, "percent_of_heat": 2.6}, {"branch": 3, "at": "q = (1/15, 0, 0)", "equivalent_wavevectors": 2, "frequency_cm-1": 32, "speed_km_per_s": 5.6, "lifetime_ps": 68, "percent_of_heat": 2.3}, {"branch": 2, "at": "q = (0, 1/13, 1/9)", "equivalent_wavevectors": 4, "frequency_cm-1": 34, "speed_km_per_s": 4.0, "lifetime_ps": 56, "percent_of_heat": 1.7}, {"branch": 1, "at": "q = (1/15, 0, 1/9)", "equivalent_wavevectors": 4, "frequency_cm-1": 30, "speed_km_per_s": 3.5, "lifetime_ps": 68, "percent_of_heat": 1.7}, {"branch": 3, "at": "q = (1/15, 1/13, 0)", "equivalent_wavevectors": 4, "frequency_cm-1": 48, "speed_km_per_s": 6.2, "lifetime_ps": 20, "percent_of_heat": 1.5}, {"branch": 3, "at": "q = (1/15, 1/13, 1/9)", "equivalent_wavevectors": 8, "frequency_cm-1": 64, "speed_km_per_s": 6.2, "lifetime_ps": 10, "percent_of_heat": 1.4}, {"branch": 3, "at": "q = (1/15, 0, 1/9)", "equivalent_wavevectors": 4, "frequency_cm-1": 49, "speed_km_per_s": 5.9, "lifetime_ps": 16, "percent_of_heat": 1.1}], "heat_capacity_weighted_anharmonic_linewidth_percent_of_frequency": 2.8, "cubic_forces_at_classical_thermal_displacements_percent_of_harmonic": 24, "four_phonon_percent_of_heat_carrying_phonons_scattering": 10, "tunnelling_percent_of_conductivity": 2}, "structure": {"cell": {"a": 4.01, "b": 4.573, "c": 6.119}, "sites": [["Sr", "2a", 0, 0, 0], ["Ni", "2b", 0.5, 0, 0.3805], ["C", "4e", 0.5, 0.1452, 0.6871]], "relaxed_in": "r²SCAN", "starting_structure": "a calculated one from the Alexandria database"}, "ground_state": {"method": "r²SCAN", "program": "dft", "energy_above_hull_meV_per_atom": 0, "magnetic_order": "none"}, "notes_on_the_results": {"notes": ["The conductivity would be 1% lower in the relaxation-time approximation.", "Our own correction for the longest sound waves, which phono3py's mesh samples poorly, gives 9% of the conductivity.", "No value is given without four-phonon scattering, since it came out over three times as high or unphysical, as can happen where a mode has almost no three-phonon decay on the mesh.", "By the fitted force constants, the lowest optical mode at Γ is 163 cm⁻¹, moving the atoms mostly along c, with 48% of its kinetic energy on Sr and 44% on Ni; and the lowest mode of the waves that double the cell, at q = (1/2, 1/2, 1/2), is 108 cm⁻¹, with 74% of its kinetic energy on Sr and 23% on Ni. A mode can be low because its atoms are heavy, so these shares needn't show which atom is held most loosely.", "A separate calculation of its harmonic spectrum, by frozen waves, found no imaginary mode at its own wavevectors."]}, "run_times": {"this_property": ["Drawing of randomly displaced supercells: 1 s on 4 vCPUs (AMD EPYC).", "r²SCAN single point, 174 runs: from 7 s (20 atoms, 60 k-points) to 33 s (32 atoms, 96 k-points) on 16 vCPUs (AMD EPYC), summing to 38 min.", "r²SCAN single point, 22 runs: from 18 s (16 atoms, 4×4×4 k-mesh) to 24 s (16 atoms, 84 k-points) on 4 vCPUs (AMD EPYC), summing to 7.7 min.", "phono3py and FourPhonon, phonon Boltzmann transport with three-phonon scattering and randomly sampled four-phonon processes, after a fit of force constants to given forces (4 atoms, 3,510 three-phonon q-points): 6.0 min on 16 vCPUs (Intel Xeon).", "Together these used 12 vCPU-hours."]}}